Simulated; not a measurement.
{"series": "addition to dangling bonds, as the face changes (reaction: C₂H₂(g) → C₂H₂*; crystal: 4H-SiC; cover of the other sites: H; site: an atom of a step's edge and the lower terrace's nearest)", "what_changes": "the face", "about": "These values are gathered from the members' own records, and the series may have further members that aren't given here. A pair of members is compared in the methods that have both. The methods disagree on it if two put it in opposite orders, each by more than any stated margin, and it's otherwise too close to tell if one is within that margin. Signs are counted likewise. A percentage is null where the mean size is within the margin. Agreement between methods doesn't show that they're right.", "quantities": [{"quantity": "the reaction energy, in eV", "methods_and_checks": ["Plane-wave PAW DFT on slabs in the DFT code, with no zero-point terms. A learned potential proposed the structures, r²SCAN+rVV10 converged them, and any other method is a single point on those. This sort of step missed our check against measurements. Against the measured activation energy of acetylene's sticking on Si(001), with zero-point terms added and the lowest of our mechanisms, r²SCAN+rVV10 was 0.50 eV too low (311% of its size). On the same structures the error was 0.48 eV (302%) in HSE06-D3(BJ), 0.41 eV (255%) in rev-vdW-DF2, 0.01 eV (6%) in RPBE. An apparent activation energy of sticking is only a rough measure of the saddle's energy from the gas. RPBE has no dispersion term, so can put a state that dispersion binds, as it does a large adsorbed molecule, far too high. The methods' agreement is therefore also counted without it."], "members": [{"member": "(000-1) with bilayer steps, at an atom of a step's edge and the lower terrace's nearest (bare Si and bare C)", "r²SCAN+rVV10": -4.76, "HSE06-D3(BJ)": -5.11, "rev-vdW-DF2": -4.7, "RPBE": -3.92}, {"member": "(0001) with bilayer steps, at an atom of a step's edge and the lower terrace's nearest (bare C and bare Si)", "r²SCAN+rVV10": -4.86, "HSE06-D3(BJ)": -5.22, "rev-vdW-DF2": -4.84, "RPBE": -4.04}], "agreement": {"margin": 0.03, "all methods but RPBE": {"on_each_member's_sign": {"agree": 2, "disagree": 0}, "on_each_pair's_order": {"agree": 1, "disagree": 0}}, "all methods": {"on_each_member's_sign": {"agree": 2, "disagree": 0}, "on_each_pair's_order": {"agree": 1, "disagree": 0}}, "HSE06-D3(BJ) against r²SCAN+rVV10": {"on_each_member's_sign": {"agree": 2, "disagree": 0}, "on_each_pair's_order": {"agree": 1, "disagree": 0}, "mean_difference": -0.355, "mean_absolute_difference_as_percent_of_the_mean_size": 7.4, "mean_absolute_difference_in_changes_between_members_as_percent_of_their_mean_size": 10.0}, "rev-vdW-DF2 against r²SCAN+rVV10": {"on_each_member's_sign": {"agree": 2, "disagree": 0}, "on_each_pair's_order": {"agree": 1, "disagree": 0}, "mean_difference": 0.04, "mean_absolute_difference_as_percent_of_the_mean_size": 0.8, "mean_absolute_difference_in_changes_between_members_as_percent_of_their_mean_size": 40.0}, "RPBE against r²SCAN+rVV10": {"on_each_member's_sign": {"agree": 2, "disagree": 0}, "on_each_pair's_order": {"agree": 1, "disagree": 0}, "mean_difference": 0.83, "mean_absolute_difference_as_percent_of_the_mean_size": 17.3, "mean_absolute_difference_in_changes_between_members_as_percent_of_their_mean_size": 20.0}}}]}